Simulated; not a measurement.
{"formula": "MgAl2O4", "space_group": "Fd-3m", "property": "a dopant's or impurity's charge states, levels and formation energy", "of": {"defect": "Sr on Al's site"}, "series": ["Guests on Al's site in MgAl2O4 (Fd-3m)", "Sr on Al's site in different crystals"], "results": {"r²SCAN": {"method": {"name": "r²SCAN supercell at one k-point, searched from several starting structures in PBEsol, corrected for its size, and set against HSE06's band edges, with the energies of the states that are stable or nearly so from a larger supercell of 182 atoms", "program": "VASP 6.6.1 for the supercells and the alignment of the band edges, and our DFT code for the host's permittivities, gap in HSE06 and competing phases, with our own scripts for the search, the relaxations and the size correction", "known_error": "As it's run here, 23 levels of single acceptors were 0.20 eV from measured ones on average, or 48% of their mean depth, and mostly too deep. It gave no value for 1 more, which may be the harder ones. The tests of the method as it's run here weren't blind: the calculation, and our rules for which values count, were refined after results on those cases had been seen, though nothing was fitted to them. With earlier builds and no larger supercell, a blind test missed our pass mark on 15 acceptors, whose depths were 0.20 eV from measured ones on average (75% of the mean depth), and mostly too large. Localised holes have come out as much as 0.8 eV too deep, which for Zn in Ga₂O₃ was 108% of the measured depth. Formation energies were checked only for 8 interstitial 3d metals in Si, and were 0.43 eV (16%) from measured ones on average, and mostly too low.", "formation_energies": "They are VASP's, all lowered by 0.02 eV, which is our DFT code's difference from it on single points at a charge of −1, each with its own elements. That is because VASP's PAW files here are lighter."}, "values": {"host_band_gap_in_HSE06_eV": 7.18, "stable_charges": [0, -1], "further_charges_may_be_stable": true, "transition_levels": [{"charges": "0/-1", "rests_on": "the carrier's orbital in the distorted cell without it, which avoids self-interaction", "above_valence_band_eV": 1.87, "below_conduction_band_eV": 5.31, "kind": "hole localised at the defect"}], "formation_energy_with_fermi_level_at_valence_band_top_eV": {"0": 4.89, "-1": 6.76}, "formation_energy_with_fermi_level_in_mid_gap_eV": 3.17, "growth_for_these_energies": {"favours_the_defect": "most", "chemical_potentials_from_elements_at_0_K_eV": {"Sr": -5.3, "Al": -6.77}, "in_equilibrium_with": ["O₂ gas at 1000 K and 1 bar", "solid MgO from the Materials Project", "solid SrAl₂O₄ from the Materials Project"]}, "unpaired_electrons": {"0": 1, "-1": 0}, "capture_of_a_carrier": {"charge_before": 0, "captures": "electron", "zero_phonon_line_eV": 5.31, "relaxation_energy_eV": 1.09, "mean_phonon_energy_meV": 73, "huang_rhys_factor": 14.9, "classical_barrier_to_nonradiative_capture_eV": 4.1, "emission_peak_if_radiative_eV": 4.22, "emission_width_at_300_K_eV": 0.7}}, "bader_charges": {"method": "Bader's partition of r²SCAN's density in our DFT code, on VASP's structures and spins, in units of e. They are usually much smaller than formal charges.", "by_the_cell's_charge": {"−1": {"guest": 1.5, "atom_that_it_replaces": 2.59, "nearest_neighbours": [{"element": "O", "count": 6, "mean_charge": -1.69, "in_the_perfect_crystal": -1.73}]}}}, "second_code": {"method": "Our DFT code repeated the stable states in r²SCAN as single points on VASP's structures and spins, with its own PAW files and its own energies of the elements. It then searched each for a lower electronic state, with the spin free and the atoms held. The structures, the band edges, any change in a larger supercell and any hydrogen-like estimate are taken from the first calculation, so those aren't checked. For a localised carrier only the closed shell at its structure was repeated, since its energy is taken from that.", "levels_above_valence_band": {"(0/−1)": {"VASP_eV": 1.87, "dft_eV": 1.86, "difference_as_percent_of_the_gap": -0.2}}, "formation_energy_from_the_elements_in_mid_gap": {"VASP_eV": 4.66, "dft_eV": 4.64, "difference_as_percent": -0.5}, "search_by_charge": {"−1": "It found no state more than 0.05 eV lower."}}}, "HSE06": {"method": {"name": "HSE06 supercell at one k-point, with the atoms relaxed from where r²SCAN left them after a search in PBEsol, and also from where the other hybrid did, and corrected for its size, with r²SCAN's changes of energy in a larger supercell of 182 atoms", "program": "Our DFT code, after the semilocal runs in VASP 6.6.1, with our own scripts for the search, the relaxations and the size correction", "known_error": "As it's run here, 22 levels of single acceptors were 0.12 eV from measured ones on average, or 29% of their mean depth. It gave no value for 2 more, which may be the harder ones. The tests of the method as it's run here weren't blind: the calculation, and our rules for which values count, were refined after results on those cases had been seen, though nothing was fitted to them. It usually binds a localised hole less deeply than the study in r²SCAN does."}, "values": {"host_band_gap_eV": 7.18, "stable_charges": [1, 0, -1], "further_charges_may_be_stable": true, "transition_levels": [{"charges": "+1/0", "above_valence_band_eV": 0.52, "below_conduction_band_eV": 6.66}, {"charges": "0/-1", "above_valence_band_eV": 1.02, "below_conduction_band_eV": 6.16}], "capture_of_a_carrier": {"charge_before": 0, "captures": "electron", "zero_phonon_line_eV": 6.16, "relaxation_energy_eV": 1.08, "mean_phonon_energy_meV": 72, "huang_rhys_factor": 14.9, "classical_barrier_to_nonradiative_capture_eV": 6.0, "emission_peak_if_radiative_eV": 5.08, "emission_width_at_300_K_eV": 0.7}}}, "DD-RSH-CAM": {"method": {"name": "DD-RSH-CAM supercell at one k-point, with the atoms relaxed from where r²SCAN left them after a search in PBEsol, and corrected for its size, with r²SCAN's changes of energy in a larger supercell of 182 atoms", "program": "Our DFT code, after the semilocal runs in VASP 6.6.1, with our own scripts for the search, the relaxations and the size correction", "known_error": "As it's run here, 20 levels of single acceptors were 0.53 eV from measured ones on average, or 122% of their mean depth, and mostly too deep. We count that as a miss. It gave no value for 4 more, which may be the harder ones. The tests of the method as it's run here weren't blind: the calculation, and our rules for which values count, were refined after results on those cases had been seen, though nothing was fitted to them. Localised holes have come out over 1 eV too deep, which for Li in MgO is over 150% of the measured depth."}, "values": {"host_band_gap_eV": 9.23, "stable_charges": [1, 0, -1], "further_charges_may_be_stable": true, "transition_levels": [{"charges": "+1/0", "above_valence_band_eV": 2.17, "below_conduction_band_eV": 7.07}, {"charges": "0/-1", "above_valence_band_eV": 2.55, "below_conduction_band_eV": 6.69}], "capture_of_a_carrier": {"charge_before": 0, "captures": "electron", "zero_phonon_line_eV": 6.69, "relaxation_energy_eV": 1.41, "mean_phonon_energy_meV": 71, "huang_rhys_factor": 19.8, "classical_barrier_to_nonradiative_capture_eV": 4.94, "emission_peak_if_radiative_eV": 5.28, "emission_width_at_300_K_eV": 0.79}}}}, "agreement": "The functionals r²SCAN, HSE06 and DD-RSH-CAM agree that this defect can turn negative (an acceptor level), but not on whether it can also turn positive (a donor level): in r²SCAN it is stable at a charge of 0 and −1; in HSE06 and DD-RSH-CAM at +1, 0 and −1. A level counts here however deep it is, and needn't dope the crystal. In r²SCAN a state at a disputed charge isn't counted, so that difference may not be real. Further charges may be stable in each. Of the levels that can be compared, (+1/0) differs most: HSE06 and DD-RSH-CAM put it 7% and 24% of the way up their gaps, and differ by 17% of the gap. These results aren't independent: the hybrids start from r²SCAN's structures and spins, or from each other's, and try no other charge, and r²SCAN takes HSE06's band edges. At a charge of +3 their spins differ, with a net moment of 0 μB in HSE06 and 2 μB in DD-RSH-CAM.", "formation_energy_from_the_elements_in_mid_gap": {"about": "The guest comes from its element at 0 K, and any atom that it replaces returns to its own, so no compound limits their chemical potentials. The Fermi level is in the middle of HSE06's gap, and each method has its own lowest charge there. The elements have r²SCAN's structures and magnetic orders in each method, but for weak moments and moves worth under 0.05 eV, and any change that r²SCAN found in a larger supercell is added in each. Unless it's noted otherwise, the r²SCAN and rev-vdW-DF2 values are VASP's, shifted by our DFT code's difference from it on single points in r²SCAN. The HSE06 value comes from the same code and supercells as its levels, with no dispersion forces. The rev-vdW-DF2 value comes from single points in VASP on r²SCAN's structures and spins, at each charge within 0.5 eV of the lowest in r²SCAN. HSE06's and rev-vdW-DF2's formation energies haven't been checked against measurements.", "r²SCAN": {"program": "VASP, shifted towards our DFT code", "charge": -1, "energy_eV": 4.64}, "HSE06": {"program": "our DFT code", "charge": -1, "energy_eV": 4.6, "by_charge_with_fermi_level_at_valence_band_top_eV": {"+1": 6.65, "0": 7.17, "−1": 8.19}}, "rev-vdW-DF2": {"program": "VASP, shifted towards our DFT code", "charge": -1, "energy_eV": 4.53}, "agreement": {"on_the_sign": "they agree", "spread_eV": 0.11, "spread_as_percent_of_the_mean_size": 2}}, "explaining_quantities": {"about": "These are for the first supercell, and the charges that came out stable, except those whose energy is only an estimate. Each functional relaxes from the last one's structure, and stops once it's predicted to gain under 8 meV more (16 in r²SCAN, after its first step), so distances may be a few hundredths of an Å off its own minimum, or still the last one's. One k-point can split bonds that should be equal, by as much as 6% for a soft centre in a narrow gap, and so a splitting of that size doesn't show a real distortion. A guest's move off its site may be false too. Orbitals are Kohn–Sham ones at the supercell's one k-point, which misses the band edges, and count from that functional's own valence-band top with no correction for the cell's charge, so they aren't transition levels. The nearest atoms needn't all be bonded.", "host_band_edges_on_r²SCAN's_structure_with_the_mean_potentials_aligned": {"r²SCAN": {"valence_band_top_eV": 0.0, "conduction_band_bottom_eV": 6.2}, "HSE06": {"valence_band_top_eV": -0.86, "conduction_band_bottom_eV": 6.32}}, "host_static_permittivity_in_r²SCAN_principal_values": [8.0, 8.0, 8.0], "r²SCAN": {"moments_and_shares": "within VASP's atomic spheres", "nearest_atoms_of_the_replaced_atom_Å": {"O": [1.92, 1.92, 1.92, 1.92, 1.92, 1.92]}, "by_charge": {"0": {"nearest_atoms_Å": {"O": [2.25, 2.27, 2.28, 2.29, 2.3, 2.31]}, "guest_off_its_site_Å": 0.07, "largest_move_of_a_host_atom_Å": 0.43, "percent_of_the_trapped_carrier_on_the_guest": 9}, "-1": {"no_atom_moved_in_this_functional": true, "nearest_atoms_Å": {"O": [2.29, 2.29, 2.29, 2.29, 2.3, 2.31]}, "guest_off_its_site_Å": 0.02, "largest_move_of_a_host_atom_Å": 0.42, "the_cell's_moment_μB": 0, "highest_filled_orbital": {"eV": 0.61, "percent_on_the_guest": 6}, "lowest_empty_orbital": {"eV": 6.9, "percent_on_the_guest": 9}}}}, "HSE06": {"moments_and_shares": "Hirshfeld's and Voronoi's, in our DFT code", "nearest_atoms_of_the_replaced_atom_Å": {"O": [1.92, 1.92, 1.92, 1.92, 1.92, 1.92]}, "by_charge": {"+1": {"nearest_atoms_Å": {"O": [2.23, 2.23, 2.23, 2.23, 2.29, 2.29]}, "guest_off_its_site_Å": 0.0, "largest_move_of_a_host_atom_Å": 0.39, "the_cell's_moment_μB": 2, "moment_on_the_guest_μB": 0.09, "highest_filled_orbital": {"eV": 0.18, "percent_on_the_guest": 4}, "lowest_empty_orbital": {"eV": 1.06, "percent_on_the_guest": 6}}, "0": {"nearest_atoms_Å": {"O": [2.25, 2.26, 2.28, 2.29, 2.29, 2.3]}, "guest_off_its_site_Å": 0.08, "largest_move_of_a_host_atom_Å": 0.42, "the_cell's_moment_μB": 1, "moment_on_the_guest_μB": 0.04, "highest_filled_orbital": {"eV": 0.34, "percent_on_the_guest": 4}, "lowest_empty_orbital": {"eV": 1.46, "percent_on_the_guest": 5}}, "-1": {"nearest_atoms_Å": {"O": [2.29, 2.29, 2.29, 2.29, 2.31, 2.31]}, "guest_off_its_site_Å": 0.01, "largest_move_of_a_host_atom_Å": 0.43, "the_cell's_moment_μB": 0, "highest_filled_orbital": {"eV": 0.54, "percent_on_the_guest": 4}, "lowest_empty_orbital": {"eV": 7.9, "percent_on_the_guest": 4}}}}, "DD-RSH-CAM": {"moments_and_shares": "Hirshfeld's and Voronoi's, in our DFT code", "nearest_atoms_of_the_replaced_atom_Å": {"O": [1.91, 1.91, 1.91, 1.91, 1.91, 1.91]}, "by_charge": {"+3": {"is_settled": false, "nearest_atoms_Å": {"O": [2.2, 2.2, 2.27, 2.28, 2.48, 2.49]}, "guest_off_its_site_Å": 0.31, "largest_move_of_a_host_atom_Å": 1.22, "the_cell's_moment_μB": 2, "moment_on_the_guest_μB": 0.02, "highest_filled_orbital": {"eV": -0.11, "percent_on_the_guest": 3}, "lowest_empty_orbital": {"eV": 4.67, "percent_on_the_guest": 4}}, "+1": {"nearest_atoms_Å": {"O": [2.25, 2.25, 2.28, 2.28, 2.29, 2.29]}, "guest_off_its_site_Å": 0.08, "largest_move_of_a_host_atom_Å": 0.44, "the_cell's_moment_μB": 2, "moment_on_the_guest_μB": 0.1, "highest_filled_orbital": {"eV": 0.08, "percent_on_the_guest": 4}, "lowest_empty_orbital": {"eV": 4.66, "percent_on_the_guest": 7}}, "0": {"nearest_atoms_Å": {"O": [2.25, 2.27, 2.28, 2.28, 2.3, 2.31]}, "guest_off_its_site_Å": 0.07, "largest_move_of_a_host_atom_Å": 0.42, "the_cell's_moment_μB": 1, "moment_on_the_guest_μB": 0.05, "highest_filled_orbital": {"eV": 0.28, "percent_on_the_guest": 4}, "lowest_empty_orbital": {"eV": 4.7, "percent_on_the_guest": 6}}, "-1": {"nearest_atoms_Å": {"O": [2.29, 2.29, 2.29, 2.29, 2.31, 2.31]}, "guest_off_its_site_Å": 0.01, "largest_move_of_a_host_atom_Å": 0.43, "the_cell's_moment_μB": 0, "highest_filled_orbital": {"eV": 0.51, "percent_on_the_guest": 4}, "lowest_empty_orbital": {"eV": 10.02, "percent_on_the_guest": 4}}}}}, "structure": {"host": {"relaxed_in": "r²SCAN", "relaxed_by": "our DFT code", "origin_choice": 2, "cell": {"a": 8.085}, "sites": [["Mg", "8a", 0.125, 0.125, 0.125], ["Al", "16d", 0.5, 0.5, 0.5], ["O", "32e", 0.2636, 0.2636, 0.2636]], "starting_structure": "a measured one from the Crystallography Open Database"}, "defect_in_r²SCAN": {"supercell_vectors_Å": [[-8.085, -4.042, 4.042], [-4.042, 4.042, 8.085], [-4.042, 8.085, -4.042]], "the_16_nearest_atoms_from_the_guest_by_charge_Å": {"0": [["O", 2.23, 0.19, 0.18], ["O", -2.24, -0.26, -0.26], ["O", 0.29, 0.21, 2.25], ["O", 0.29, 2.26, 0.21], ["O", -0.18, -0.27, -2.27], ["O", -0.18, -2.29, -0.27], ["Al", 0.15, 2.09, 2.1], ["Al", 2.14, 0.05, 2.08], ["Al", -2.01, -0.12, -2.22], ["Al", 2.16, 2.09, 0.03], ["Al", -2.02, -2.23, -0.11], ["Al", 0.0, -2.14, -2.14], ["Mg", -0.93, -1.05, 3.04], ["Mg", -0.94, 3.05, -1.05], ["Mg", 1.05, 0.98, -3.08], ["Mg", -3.06, 1.06, 1.04]], "-1": [["O", 0.24, 0.26, 2.26], ["O", 2.26, 0.26, 0.23], ["O", -2.26, -0.23, -0.25], ["O", -0.24, -0.23, -2.26], ["O", -0.25, -2.28, -0.25], ["O", 0.24, 2.29, 0.23], ["Al", 2.1, 0.1, 2.09], ["Al", -2.1, -0.07, -2.1], ["Al", -0.08, -2.09, -2.12], ["Al", -2.12, -2.09, -0.08], ["Al", 0.07, 2.12, 2.11], ["Al", 2.11, 2.12, 0.07], ["Mg", -1.0, -1.0, 3.04], ["Mg", 3.04, -1.0, -1.0], ["Mg", 1.0, -3.05, 1.0], ["Mg", -3.05, 1.03, 0.98]]}}}, "notes": {"on all the methods": ["Charges from +3 to −1 were calculated, in a supercell of 84 atoms whose images lie 9.9 Å apart. There, at one mean-value k-point, away from Γ, VASP relaxed 40 defect structures with PBEsol, and then, with r²SCAN, the best at each charge that the defect held. A relaxation stops, often at its first step in the second functional, once it is predicted to gain under 4 meV more in the first or 8 meV in the second (16 after its first step), and that gain is counted. One that runs out of steps may have up to 50 meV left. The size correction (after Kumagai and Oba) uses a static permittivity of 8.0. Of the structures in PBEsol, 12 began from random distortions, at charges of +1, 0 and −1. Where PBEsol left other forms near the best there, the lowest few were relaxed in r²SCAN too. Last, four in PBEsol began from the best structure of a nearby charge. That stage found no clearly lower state that is counted.", "Only the nearest neighbours are listed, so longer bonds may be left out.", "Every value leaves out spin–orbit coupling, which in r²SCAN hardly changes the host's gap.", "The host was relaxed with its symmetry kept. On a coarser k-mesh that both codes took, VASP's gap with the supercell's PAW files differs from our DFT code's in HSE06 by −0.018 eV (−0.3%), and in DD-RSH-CAM by −0.079 eV (−0.9%). The conduction-band bottom is set by our DFT code's gap, so depths below it from VASP's cells would change by as much against VASP's own.", "DD-RSH-CAM's share of exact exchange comes from the electronic permittivity in r²SCAN, and wasn't made self-consistent. Fitted to the screening in the random-phase approximation on r²SCAN's bands, its inverse range is 1.50 Å⁻¹.", "The search can still miss a lower structure. In 91 settled defects of a random sample, twelve further random starting structures at each charge that they held lowered the least energy at some Fermi level by over 0.1 eV in 11, in r²SCAN's first supercell. The median of those falls was 0.4 eV (17% of the gap), and the largest 1.9 eV. Counting unstable charges too, 27 of 424 states fell by over 0.1 eV. This record's values include no such further random structures.", "To scale any error here, 0.1 eV is 1.4% of this crystal's gap in HSE06. The tests and other runs of ours that the methods' notes cite mostly used earlier builds of the programs."], "on r²SCAN": ["Aligned by the mean electrostatic potential, HSE06's valence-band top lies 0.86 eV below r²SCAN's, and its conduction-band bottom 0.11 eV above r²SCAN's, whose gap is 6.20 eV with the supercell's settings. Unless it is said below, a deep level stays put while those edges move, so its depth changes by that edge's shift.", "With r²SCAN, VASP also relaxed the states that are stable or nearly so in a larger supercell, of 182 atoms whose images lie 12.8 Å apart, and corrected them likewise. That changed their energies by −0.16 eV at 0 with the hole trapped, −0.18 eV at 0 with the hole trapped in another way and −0.22 eV at −1. The results include those changes, while the structures and the relaxation that follows a capture are the first cell's. Any other charge takes the change of the nearest one that was repeated without a trapped carrier. Counting from the valence-band top, the first cell alone gave (0/−1) at 1.94 eV. A still larger cell might move the formation energy by up to as much again, either way.", "At the level (0/−1) the hole is localised on a single O (one with 2 Al, 1 Mg and 1 Sr neighbours). Its energy is taken from the orbital that it empties, in the distorted cell with that orbital filled, since r²SCAN would spread it out, and moves with the valence-band top from r²SCAN to HSE06. It isn't known whether the defect can turn positive, since no starting structure put a second hole into the first one's distortion.", "At a charge of −1, it has 6 O at 2.29 Å, where Al had 6 O at 1.92 Å. At a charge of 0 the defect has the localised hole. 65% of its orbital is on one O, with 10% on another O and 9% on one Sr, up to 4.5 Å away. The first O's 2 bonds to Al, of 1.87 Å, lengthen by 0.12 Å, its bond to Mg, of 1.93 Å, lengthens by 0.10 Å, and its bond to Sr, of 2.29 Å, shortens by 0.01 Å.", "At a charge of 0 the defect can capture an electron from the conduction-band bottom, which frees 5.31 eV. The atoms then move, by 1.6 amu^½ Å in mass-weighted distance, and give 1.09 eV to phonons, so the emission peaks at 4.22 eV. Of that relaxation, 0.43 eV is the correction for the cell's size, mostly for the ions' polarisation beyond it. The motion and its forces are only those within the cell. By the forces that set off that motion, the phonons' mean energy is 73 meV, and so the Huang–Rhys factor is 15. That makes the band 0.66 eV wide at half its height in the cold, and 0.70 eV at 300 K. The two states' parabolas cross 4.1 eV up, which is the classical barrier to capture without light. Any error in HSE06's gap passes into these energies. Stiff modes rule the phonons' mean energy, so the Huang–Rhys factor is a lower bound. In our tests of an earlier version of this method in GaN, emission peaks were 0.15 to 0.9 eV too low, or 4 to 26% of its gap.", "At a charge of +3 and +1 at least one starting structure didn't settle, or moved atoms too far out for this cell, and is left out. At a charge of +1, r²SCAN's own state would be stable. It is left out, since this method can't put a further hole's energy on the same footing as the trapped first one's, so the defect may well turn positive.", "These further numbers aren't settled. A state at a charge of +1 isn't counted, since this method can't put a further, loosely held hole on the same footing as the trapped first one. If it is counted, then by r²SCAN's own states, at +3, +2, +1, 0 and −1, without the trapped one, (+1/0) lies 0.89 eV above the valence-band top.", "By this method a hole also traps itself in the perfect crystal, by 0.67 eV, so no more than the rest of its depth binds it to the defect.", "O₂ is taken as no richer than at 1000 K and 1 bar, and all else is at 0 K. With the Fermi level less than 0.42 eV below the conduction-band bottom its energy is below zero, so it would form until it had pushed the Fermi level back.", "The supercell's shape and volume were held, and the strain around this Sr reaches its images, so the formation energies may be too high or too low.", "HSE06 often makes so wide a gap too narrow, by a few tenths of an eV or, in the widest, by over 2 eV, so levels may lie further from one edge or both than is given, and one just inside the true gap may be missed. The edges' error also passes into the formation energies of charged states, and of those with a shallow or localised carrier.", "The chemical potentials rest on energies at 0 K in r²SCAN, by our DFT code, of the elements, the host and any competing phases, each relaxed within its symmetry and searched for lower magnetic states in small cells. Those phases were picked from lists of known and predicted crystals by earlier calculations and learned potentials' estimates, so one may have been missed. Unmeasured cells that seem to be only the host with a little of the guest weren't counted."], "on HSE06": ["Our DFT code then relaxed the perfect cell and seven of the defect's structures in HSE06, on the same lattice. The perfect cell's atoms hardly moved. The valence-band top and the gap of 7.18 eV are HSE06's by our DFT code for the crystal's own cell, whose atoms were relaxed likewise, but on a k-mesh and with its symmetry kept. That hardly changed the gap.", "At each structure's end our DFT code searched for a lower electronic state, with the net spin free. The atoms were held in that search, so it can miss a state that is lower only once they have moved. At a charge of +3 the state that counts is that search's, with opposed moments and no net spin, and lies 1.09 eV below the state with no net spin from which the search began, which is part of its gain on relaxing.", "At a charge of +3 the defect was also relaxed from the structure and spin that it has in DD-RSH-CAM, which gave no clearly lower state that it holds tightly.", "With r²SCAN, VASP also relaxed the states that are stable or nearly so in a larger supercell, of 182 atoms whose images lie 12.8 Å apart, and corrected them likewise. That changed their energies by −0.16 eV at 0 and −0.22 eV at −1. HSE06 wasn't run in that cell, and its energies at those charges are given the same changes. Any other charge takes the change of the nearest one that was repeated without a trapped carrier. Where its own hole is spread and not trapped, that state takes the change of the one without it.", "As the Fermi level rises through the gap, the defect's charge goes from +1 to 0, then −1. (+1/0) lies 0.52 eV above the valence-band top and 6.66 eV below the conduction-band bottom. (0/−1) lies 1.02 eV above the valence-band top and 6.16 eV below the conduction-band bottom.", "Counting from the valence-band top, the study from r²SCAN's energies, in the same gap, has (0/−1) at 1.87 eV. That study's energy at a charge of 0 isn't plain r²SCAN's, whose self-interaction tends to spread a carrier. The trapped hole's energy is taken from its orbital, as calculated in the same structure without that carrier.", "At a charge of −1, it has 6 O at 2.30 Å, where Al had 6 O at 1.92 Å. At a charge of 0, with one unpaired electron and 60% of the atoms' spin on one O, it has 6 O at 2.25 to 2.30 Å, where Al had 6 O at 1.92 Å. At a charge of +1, with two unpaired electrons and 76% of the atoms' spin on four O, it has 6 O at 2.23 to 2.29 Å, where Al had 6 O at 1.92 Å.", "The defect's own relaxation in HSE06 gained 1.23 eV at +3, 0.37 eV at +2, 0.18 eV at +1, 0.00 eV at 0 and 0.01 eV at −1. With self-interaction taken out, the study in r²SCAN traps a hole 1.87 eV from the valence-band top, at a charge of 0. Methods can differ by half an eV or more on such a carrier, even on one structure.", "At a charge of 0 the defect can capture an electron from the conduction-band bottom, which frees 6.16 eV. The atoms then move, by 1.5 amu^½ Å in mass-weighted distance, and give 1.08 eV to phonons, so the emission peaks at 5.08 eV. Of that relaxation, 0.43 eV is the correction for the cell's size, mostly for the ions' polarisation beyond it. The motion and its forces are only those within the cell. By the forces that set off that motion, the phonons' mean energy is 72 meV, and so the Huang–Rhys factor is 15. That makes the band 0.66 eV wide at half its height in the cold, and 0.70 eV at 300 K. The two states' parabolas cross 6.0 eV up, which is the classical barrier to capture without light. Any error in HSE06's gap passes into these energies. Stiff modes rule the phonons' mean energy, so the Huang–Rhys factor is a lower bound. This hybrid's light, as it's calculated here, wasn't checked against measurement.", "At a charge of +3 and +1 at least one starting structure didn't settle, or moved atoms too far out for this cell, and is left out.", "No starting structure put a second hole into the first one's distortion, so a state with two may lie lower than any here, which would deepen its level or add one.", "HSE06 often makes so wide a gap too narrow, by a few tenths of an eV or, in the widest, by over 2 eV, so levels may lie further from one edge or both than is given, and one just inside the true gap may be missed.", "The search can miss holes that are trapped on separate anions, and the hybrid was given a further start for them only where its notes say so, on one choice of atoms. So a state with several holes may lie lower than any here, by some tenths of an eV or more, which would move or add levels on the valence band's side."], "on DD-RSH-CAM": ["Our DFT code then relaxed the perfect cell and six of the defect's structures in DD-RSH-CAM, on the same lattice. The perfect cell's atoms moved by up to 0.01 Å, which gained 0.05 eV, and the defect's structures were given the same moves beforehand. The valence-band top and the gap of 9.24 eV are DD-RSH-CAM's by our DFT code for the crystal's own cell, whose atoms were relaxed likewise, but on a k-mesh and with its symmetry kept. That narrowed the gap by 0.02 eV. DD-RSH-CAM's share of exact exchange falls from 100% at short range to 34% at long range, which is the inverse of the crystal's electronic permittivity, and is half way between at 0.3 Å.", "At a charge of +3, some of the holes are in a bond between the host's own O atoms. In DD-RSH-CAM the lowest such bond that we found in the perfect crystal, calculated likewise, has its own level (+2/0) 1.51 eV above the valence-band top. The defect's state in DD-RSH-CAM lies 1.25 eV higher than it would with such holes in such bonds far away (by that bond's energy in the first supercell), so they are taken as the host's, and that method counts no charge from +3 up. Whether a charge more positive than +1 is stable isn't known.", "At each structure's end our DFT code searched for a lower electronic state, with the net spin free. The atoms were held in that search, so it can miss a state that is lower only once they have moved. At a charge of +3 the state that counts is that search's, with two unpaired electrons, and lies 1.26 eV below the state with no net spin from which the search began, which is part of its gain on relaxing.", "With r²SCAN, VASP also relaxed the states that are stable or nearly so in a larger supercell, of 182 atoms whose images lie 12.8 Å apart, and corrected them likewise. That changed their energies by −0.16 eV at 0 and −0.22 eV at −1. DD-RSH-CAM wasn't run in that cell, and its energies at those charges are given the same changes. Any other charge takes the change of the nearest one that was repeated without a trapped carrier. Where its own hole is spread and not trapped, that state takes the change of the one without it.", "As the Fermi level rises through the gap, the defect's charge seems to go from +3 to +1, then 0, then −1. (+3/+1) isn't settled, and came out 0.88 eV above the valence-band top and 8.35 eV below the conduction-band bottom. It takes more than one electron at once (negative U), and there the charge +2 lies 0.27 eV higher. (+1/0) lies 2.17 eV above the valence-band top and 7.07 eV below the conduction-band bottom. (0/−1) lies 2.55 eV above the valence-band top and 6.69 eV below the conduction-band bottom.", "Counting from the valence-band top, the study from r²SCAN's energies, in HSE06's gap of 7.2 eV, has (0/−1) at 1.87 eV. That puts (0/−1) 5.31 eV below HSE06's conduction-band bottom. That study's energy at a charge of 0 isn't plain r²SCAN's, whose self-interaction tends to spread a carrier. The trapped hole's energy is taken from its orbital, as calculated in the same structure without that carrier.", "At a charge of −1, it has 6 O at 2.30 Å, where Al had 6 O at 1.91 Å. At a charge of 0, with one unpaired electron and 81% of the atoms' spin on one O, it has 6 O at 2.25 to 2.31 Å, where Al had 6 O at 1.91 Å. At a charge of +1, with two unpaired electrons and 82% of the atoms' spin on two O, it has 6 O at 2.25 to 2.29 Å, where Al had 6 O at 1.91 Å. At a charge of +3, with two unpaired electrons and 91% of the atoms' spin on two O, it has 6 O at 2.20 to 2.49 Å, where Al had 6 O at 1.91 Å, and lies 0.3 Å off the site, and 2 O atoms have moved 1.2 Å off their sites, and two O have formed a bond of 1.17 Å.", "The defect's own relaxation in DD-RSH-CAM gained 3.01 eV at +3, 0.75 eV at +2, 1.14 eV at +1, 0.07 eV at 0 and 0.02 eV at −1. With self-interaction taken out, the study in r²SCAN traps a hole 1.87 eV from the valence-band top, at a charge of 0. Methods can differ by half an eV or more on such a carrier, even on one structure.", "At a charge of 0 the defect can capture an electron from the conduction-band bottom, which frees 6.69 eV. The atoms then move, by 1.8 amu^½ Å in mass-weighted distance, and give 1.41 eV to phonons, so the emission peaks at 5.28 eV. Of that relaxation, 0.43 eV is the correction for the cell's size, mostly for the ions' polarisation beyond it. The motion and its forces are only those within the cell. By the forces that set off that motion, the phonons' mean energy is 71 meV, and so the Huang–Rhys factor is 20. That makes the band 0.75 eV wide at half its height in the cold, and 0.79 eV at 300 K. The two states' parabolas cross 4.9 eV up, which is the classical barrier to capture without light. Any error in DD-RSH-CAM's gap passes into these energies. Stiff modes rule the phonons' mean energy, so the Huang–Rhys factor is a lower bound. This hybrid's light, as it's calculated here, wasn't checked against measurement.", "At a charge of +3 and +1 at least one starting structure didn't settle, or moved atoms too far out for this cell, and is left out.", "No starting structure put a second hole into the first one's distortion, so a state with two may lie lower than any here, which would deepen its level or add one.", "In our tests on oxides of Zn, Cd or main-group metals, DD-RSH-CAM's gap was usually wider than the measured one, in nine of them by 0.7 eV on average. So this gap may be too wide, and levels may lie nearer one edge or both than is given.", "The search can miss holes that are trapped on separate anions, and the hybrid was given a further start for them only where its notes say so, on one choice of atoms. So a state with several holes may lie lower than any here, by some tenths of an eV or more, which would move or add levels on the valence band's side."]}, "run_times": ["HSE06 single point, with a search for lower states, in our DFT code, 2 runs (84 atoms): 112 to 163 s each on 8 vCPUs (AMD EPYC).", "HSE06 relaxation, with a search for lower states, in our DFT code, 8 runs (84 atoms): 75 to 3,525 s each on 8 vCPUs (AMD EPYC, Intel Xeon).", "HSE06 band edges of the host in our DFT code (14 atoms): 12 s on 16 vCPUs (AMD EPYC).", "HSE06 relaxation of the host's own cell in our DFT code (14 atoms): 20 s on 8 vCPUs (AMD EPYC).", "HSE06 band edges of the host in our DFT code (14 atoms): 80 s on 8 vCPUs (Intel Xeon).", "DD-RSH-CAM single point, with a search for lower states, in our DFT code, 2 runs (84 atoms): 185 to 335 s each on 8 vCPUs (AMD EPYC).", "DD-RSH-CAM relaxation, with a search for lower states, in our DFT code, 7 runs (84 atoms): 305 to 2,696 s each on 8 vCPUs (AMD EPYC, Intel Xeon).", "DD-RSH-CAM band edges of the host in our DFT code (14 atoms): 18 s on 16 vCPUs (AMD EPYC).", "DD-RSH-CAM relaxation of the host's own cell in our DFT code (14 atoms): 108 s on 8 vCPUs (Intel Xeon).", "DD-RSH-CAM band edges of the host in our DFT code (14 atoms): 52 s on 8 vCPUs (AMD EPYC).", "HSE06 single point of a reference in our DFT code, 2 runs (1 atoms): 11 to 17 s each on 8 vCPUs (AMD EPYC).", "r²SCAN single point, with a search for lower states, in our DFT code, 3 runs (84 atoms): 34 to 61 s each on 8 vCPUs (AMD EPYC, Intel Xeon).", "r²SCAN single point of a reference in our DFT code, 2 runs (1 atoms): 3 s each on 8 vCPUs (AMD EPYC)."]}